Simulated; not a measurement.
{"formula": "Ba3YMo2O9", "space_group": "Cm", "property": "effective masses", "method": {"name": "r²SCAN+U without spin–orbit coupling or phonons, as the bare bands' conductivity masses, averaged over each edge's carriers at 300 K", "program": "The DFT code and BoltzTraP2 26.3.1"}, "notes": ["A carrier's mass is the harmonic mean over directions.", "The distance to the next band is the least at one k-point, among the states within 0.1 eV of the edge.", "The moments are held in their order, which a real crystal may have lost at 300 K. Another order, even of nearly the same energy, can halve or double a heavy mass.", "Values are capped at 50 mₑ. A heavier mass is only rough, and the interpolation's noise can make it far too light.", "These masses can depend strongly on the U, and with the same U two codes differed by a quarter in one of our tests. Real carriers in such a crystal may hop as small polarons, which are left out.", "The remaining notes are on the crystal's structure and ground state.", "The gap in r²SCAN+U may be too narrow, but a U on Mo or W can also open a gap in a crystal that is really a metal.", "r²SCAN+U can choose the wrong magnetic order, or give one to a crystal that really has none.", "With a U, an order of the d orbitals can distort a crystal far more than it really does."], "caution": "Some of these results are doubtful; see the notes after them.", "structure": {"cell": {"a": 10.206, "b": 5.887, "c": 7.222, "beta": 90.05}, "sites": [["Ba", "2a", 0, 0, 0], ["Ba", "2a", 0.3293, 0, 0.3373], ["Ba", "2a", 0.664, 0, 0.6736], ["Y", "2a", 0.9982, 0, 0.5045], ["Mo", "2a", 0.3306, 0, 0.8421], ["Mo", "2a", 0.664, 0, 0.164], ["O", "2a", 0.169, 0, 0.6811], ["O", "2a", 0.5115, 0, 0.0056], ["O", "2a", 0.8158, 0, 0.3196], ["O", "4b", 0.0826, 0.2643, 0.3204], ["O", "4b", 0.2501, 0.2487, 0.0067], ["O", "4b", 0.4074, 0.2371, 0.6832]], "relaxed_in": "r²SCAN+U (U = 2.7 eV on Mo)", "starting_structure": "a calculated one from the Alexandria database"}, "values": {"electron_mass_mₑ": 6.3, "electron_masses_by_direction_mₑ": {"along b": 4.0, "at 3° from the normal to the ab plane": 5.4, "at 3° from a": 24}, "electron_density_of_states_mass_mₑ": 5.3, "effective_density_of_conduction_states_at_300_K_per_cm3": 3.1e+20, "distance_to_the_next_conduction_band_of_its_spin_eV": 0.02, "hole_mass_mₑ": 1.9, "hole_masses_by_direction_mₑ": {"along b": 0.7, "along c": 7.3, "along a": "over 50"}, "hole_density_of_states_mass_mₑ": 3.8, "effective_density_of_valence_states_at_300_K_per_cm3": 1.9e+20, "distance_to_the_next_valence_band_of_its_spin_eV": 0.09}, "ground_state": {"method": "r²SCAN+U", "program": "dft", "energy_above_hull_meV_per_atom": 0, "magnetic_order": "antiferromagnetic"}, "notes_on_the_results": {"notes": ["Holes: 0.70 mₑ along b, 7.31 along c and 180 along a, with a harmonic mean of 1.90. Their density-of-states mass, with all bands and valleys, is 3.83 mₑ. At the edge's own wavevector, the next band of its spin lies 0.35 eV lower. Among the states within 0.1 eV of the edge, that vertical distance falls to about 0.09 eV.", "The magnetic cell is twice as large as the crystal's primitive cell. That folds the bands, so the next band can be the same one, brought from another wavevector.", "The remaining notes are on the crystal's structure and ground state.", "The crystal's relaxation began in space group P-3m1 with 15 atoms in the primitive cell, and didn't keep that symmetry."], "on_the_method": {"known_error": "We have no test on magnets or on bands as narrow as its electrons', whose masses depend strongly on the functional and the U, and whose real carriers often hop as small polarons."}}, "run_times": {"this_property": ["r²SCAN+U single point with band energies, 5 runs (30 atoms, 90 k-points, spin-polarised): from 54 s (bands at 39 k-points) to 3.7 min (bands at 269 k-points) on 16 vCPUs (AMD EPYC), summing to 14 min.", "BoltzTraP2, band interpolation and Boltzmann transport (30 atoms, 12 bands, 530 irreducible k-points): 8 s on 4 vCPUs (AMD EPYC).", "Together these used 3.7 vCPU-hours."]}}